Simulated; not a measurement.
{"formula": "Sc2ZrZnN", "space_group": "P4/mmm", "property": "electric field gradients and quadrupole couplings", "method": {"name": "r²SCAN", "program": "dft", "known_error": "In our tests on 74 crystals, 83 quadrupole couplings of various elements lay typically 10% from the measured ones, and within 25% four times in five, though small ones can be far off."}, "notes": ["The gradients are for atoms at rest. Vzz is the tensor's principal value of largest size. A coupling is the size of eQVzz/h, for the isotope's tabulated quadrupole moment Q (Stone, IAEA, INDC(NDS)-0833, 2021)."], "caution": "Some of these results are doubtful; see the notes after them.", "values": {"sites": {"Sc": {"Vzz_1e21_V_per_m2": -7.41, "asymmetry": 0.32, "Vzz_axis": "at right angles to c (towards a neighbouring N)", "isotope": "45Sc", "quadrupole_coupling_size_MHz": 39.4, "highest_NQR_line_MHz": 8.36}, "Zr": {"Vzz_1e21_V_per_m2": -16.5, "asymmetry": 0.0, "isotope": "91Zr", "quadrupole_coupling_size_MHz": 70.4, "highest_NQR_line_MHz": 21.1}, "Zn": {"Vzz_1e21_V_per_m2": 0.94, "asymmetry": 0.0, "isotope": "67Zn", "quadrupole_coupling_size_MHz": 2.77, "highest_NQR_line_MHz": 0.83}, "N": {"Vzz_1e21_V_per_m2": -0.41, "asymmetry": 0.0, "isotope": "14N", "quadrupole_coupling_size_MHz": 0.203, "highest_NQR_line_MHz": 0.153}}}, "structure": {"cell": {"a": 4.364, "c": 4.453}, "sites": [["Sc", "2e", 0, 0.5, 0.5], ["Zr", "1a", 0, 0, 0], ["Zn", "1c", 0.5, 0.5, 0], ["N", "1b", 0, 0, 0.5]], "relaxed_in": "r²SCAN", "starting_structure": "a calculated one from the Alexandria database"}, "ground_state": {"method": "r²SCAN", "program": "dft", "energy_above_hull_meV_per_atom": 28, "magnetic_order": "none"}, "notes_on_the_results": {"notes": ["At Zr, Zn and N, a coarser mesh of k-points may change the gradient by up to a quarter, or by 0.04 × 10²¹ V/m² where it is small."]}, "run_times": {"this_property": ["r²SCAN single point with electric field gradients, 2 runs (5 atoms): 17 s (2,178 k-points) and 26 s (4,394 k-points) on 4 vCPUs (AMD EPYC)."]}}